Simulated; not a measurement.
{"formula": "RbGdS2", "space_group": "R-3m", "property": "surface energy and band edges", "of": {"face": "(1 0 -1 1)", "termination": "half a plane of Rb, with S at 0.81 Å beneath it as cut"}, "method": {"name": "r²SCAN+rVV10 on a slab, with HSE06 for the band edges that are marked so", "program": "dft", "known_error": "Magnets with a gap are untested, and on ten faces of other crystals ionisation energies were on average 0.8 eV too low in r²SCAN and 0.4 eV off in HSE06, and up to 1.7 and 1.1 too low."}, "notes": ["The slab was started in the crystal's magnetic order, and no other was tried at the face.", "The band edges are the crystal's own, and leave out the face's states in the gap.", "The moments are sizes, for each element's outermost atoms, however deep those lie. Each is within a sphere whose radius is about 0.4 of its atom's shortest bond, so a change in that bond at the face changes the value by that alone.", "The cut leaves half of one plane on each side, and a face that ends in a whole plane can have very different values.", "The cut breaks 9.5 Rb–S (3.31 Å) and 6.3 Gd–S (2.79 Å) bonds per nm², for the two new faces together.", "The slab's atoms weren't shaken in DFT, so any distortion that orders the orbitals at the face may have been missed. In our tests with a U on six faces whose ions have a choice of orbitals, shaking lowered two surface energies, by 12 and 23%.", "The slab is bare and stoichiometric. A learned potential (PET-OMat, with Tb for Gd) chose its cut and starting positions, from which r²SCAN+rVV10 relaxed it, with its middle held. A reconstruction may have been missed.", "The remaining notes are on the crystal's structure and ground state.", "The gap in r²SCAN+rVV10 is typically 20 to 30% too narrow, by our tests.", "r²SCAN+rVV10 can choose the wrong magnetic order, or give one to a crystal that really has none."], "values": {"surface_energy_J_per_m2": 0.69, "ionisation_energy_eV": 4.54, "electron_affinity_eV": 1.91, "ionisation_energy_hse06_eV": 4.89, "electron_affinity_hse06_eV": 1.67, "gap_at_face_eV": 2.44, "filled_surface_states_above_valence_top_eV": 0.19, "tensile_surface_stress_averaged_over_directions_N_per_m": 0.4, "outer_atoms_move_out_from_slab_middle_A": {"Rb": 0.19}, "moment_within_spheres_of_topmost_atoms_μB": {"Gd": 6.96}, "their_moment_within_spheres_in_the_crystal_μB": {"Gd": 6.97}}, "structure": {"cell": {"a": 4.091, "c": 22.829}, "sites": [["Rb", "3a", 0, 0, 0], ["Gd", "3b", 0, 0, 0.5], ["S", "6c", 0, 0, 0.2318]], "relaxed_in": "r²SCAN+rVV10", "starting_structure": "a measured one from the Crystallography Open Database", "slab": {"atoms": 48, "thickness_A": 21.0, "surface_cell": {"a": 7.97, "b": 8.18, "gamma": 75.1}}}, "ground_state": {"method": "r²SCAN+rVV10", "program": "dft", "energy_above_hull_meV_per_atom": 0, "magnetic_order": "antiferromagnetic"}, "run_times": {"this_property": ["The learned potential PET-OMat, first guess at the structure, which DFT may not use (8 atoms): 14 s on 4 vCPUs (AMD EPYC).", "The learned potential PET-OMat, screening and relaxations of candidate slabs, 3 runs (at most 96 atoms): from 27 s (1 face) to 2.4 min (13 faces) on 16 vCPUs, summing to 3.8 min.", "r²SCAN+rVV10 relaxation in a fixed cell, 6 runs (spin-polarised, cell with vacuum): from 29 s (32 atoms, 4 k-points, 4 steps) to 72 s (48 atoms, 6 k-points, 4 steps) on 16 vCPUs (AMD EPYC), summing to 5.0 min.", "r²SCAN+rVV10 single point, 11 runs (spin-polarised): from 14 s (16 atoms, 36 k-points) to 60 s (48 atoms, 9 k-points, cell with vacuum) on 16 vCPUs (AMD EPYC), summing to 5.4 min.", "r²SCAN+rVV10 single point (8 atoms, 72 k-points, spin-polarised): 22 s on 4 vCPUs (AMD EPYC).", "r²SCAN+rVV10 single point with band energies, 3 runs (48 atoms, 9 k-points, spin-polarised, cell with vacuum): from 91 s (bands at 17 k-points) to 2.4 min (bands at 20 k-points) on 16 vCPUs (AMD EPYC), summing to 5.8 min.", "r²SCAN+rVV10 single point with band energies (8 atoms, 36 k-points, bands at 1 k-point, spin-polarised): 12 s on 4 vCPUs (AMD EPYC).", "HSE06 single point with band energies (8 atoms, 36 k-points, bands at 1 k-point, spin-polarised): 21 s on 16 vCPUs (AMD EPYC).", "HSE06 single point, 3 runs (32 atoms, 4 k-points, spin-polarised, cell with vacuum): 98 s to 1.9 min each on 16 vCPUs (AMD EPYC), summing to 5.3 min.", "Together these used 6.9 vCPU-hours.", "These runs were for 3 cuts of its faces together."]}}